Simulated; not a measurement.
{"formula": "CuInO2", "space_group": "R-3m", "property": "barrier to an ion's migration", "of": {"ion": "Cu", "charge": 1, "mechanism": "vacancy", "path": "the easiest"}, "method": {"name": "r²SCAN in a supercell, on paths from nudged elastic bands in the learned potential PET-MAD", "program": "The DFT code, with UPET 0.3.1 and ASE 3.30 for the paths", "known_error": "For vacancies of singly charged cations in eleven crystals in our tests, plain r²SCAN missed measured barriers by 0.1 eV on average, and at worst by 0.3 eV."}, "notes": ["The remaining notes are on the crystal's structure and ground state.", "r²SCAN binds monovalent Cu in oxides too weakly against divalent Cu and the metal, by about 0.1 eV for each Cu atom in our test against measurement. So it makes Cu₂O unstable against CuO and Cu, though the real one is stable.", "r²SCAN puts Cu's and Ag's filled d levels too high, so such a compound's gap is typically 0.8 to 1.5 eV too narrow, and can close."], "values": {"barrier_eV": null}, "structure": {"cell": {"a": 3.307, "c": 17.318}, "sites": [["Cu", "3a", 0, 0, 0], ["In", "3b", 0, 0, 0.5], ["O", "6c", 0, 0, 0.1056]], "relaxed_in": "r²SCAN", "starting_structure": "a measured one from the Crystallography Open Database"}, "ground_state": {"method": "r²SCAN", "program": "dft", "energy_above_hull_meV_per_atom": 21, "magnetic_order": "none"}, "notes_on_the_results": {"notes": ["No barrier is given, since with the charge of Cu as a simple ion, the saddle's supercell has no gap left, so either that isn't its charge or the supercell is too small.", "The search ran in the learned potential PET-MAD, in a supercell of 64 atoms that repeats every 9.6 Å, with the crystal's lattice held. The vacancy is made by removing Cu⁺, against a uniform background charge.", "Energies are counted from the vacancy's lowest form, and the potential's values, with the same correction for the cell's size, are in brackets. Those values and all of the potential's other figures below come from structures that the potential relaxed and DFT didn't. The hop calculated in r²SCAN is one of 3.31 Å along a, with its saddle at 1.14 eV (0.99).", "For the lowest vacancy and the saddle at 1.14 eV, DFT's energy is that of a structure which the potential relaxed and DFT didn't. The potential's own energies, on structures that it relaxed and DFT didn't, give 0.99 eV. Taken as they stand, DFT's give a path in the ab plane at 1.14 eV, which includes +0.02 eV for the cell's size, from structures that the potential relaxed and DFT didn't. That figure fails a check, so it may be far off, and doesn't count as a value.", "In the supercell the potential has 0.98 eV for the saddle that limits its own easiest path, and on the same structures, with no atom moved, a second potential, PET-OMat, has 0.78 eV."]}, "run_times": {"this_property": ["The learned potential PET-MAD, relaxations and nudged elastic bands for a vacancy's hops, then single points of the smaller cell in PET-OMat (63 atoms, at least 1 path, minima and saddles relaxed again with 255 atoms): 6.4 min on 16 vCPUs (Intel Xeon).", "The learned potential PET-MAD, finite-difference Hessian to precondition DFT's steps, 2 runs (63 atoms): 44 to 55 s each on 4 vCPUs.", "r²SCAN single point, 2 runs (63 atoms, 4 k-points, charged cell): 18 to 43 s each on 4 vCPUs (AMD EPYC).", "Together these used 1.9 vCPU-hours."]}}